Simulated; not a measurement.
{"formula": "NaMo2(PO4)3", "space_group": "C2", "property": "electronic permittivity and Born charges", "method": {"name": "HSE06 perturbation theory, with the ions held, on the structure from r²SCAN+U (U = 2.7 eV on Mo), in its magnetic order", "program": "dft", "known_error": "In our tests of HSE06 on 15 magnetic insulators, beside four in which it gave no value or didn't finish, the electronic permittivity was typically 6% from the measured one, and no crystal's mean error was much over 10%, except in two compounds of Eu, whose values were 20 and 51% too high, but no tested crystal had a moment on a 4d or 5d metal."}, "notes": ["The indices and the reflectance, at normal incidence, hold well below the gap and above the vibrations, and the polarisability is by Clausius and Mossotti's relation. A single permittivity is a mean over directions, and the single index and the reflectance follow from the mean electronic permittivity. The principal indices are listed lowest first, and the birefringence is their spread.", "Tensors have x along a and y in the plane of a and b, and a Born tensor is that of the atom at its site's listed position, with a row for each direction of the field. An element's sites are numbered in the structure's order.", "The structure's stability wasn't tested in HSE06.", "The remaining notes are on the crystal's structure and ground state.", "The gap in r²SCAN+U may be too narrow, but a U on Mo or W can also open a gap in a crystal that is really a metal.", "r²SCAN+U can choose the wrong magnetic order, or give one to a crystal that really has none.", "With a U, an order of the d orbitals can distort a crystal far more than it really does."], "values": {"electronic_permittivity": 3.3, "refractive_index": 1.82, "principal_refractive_indices": [1.785, 1.824, 1.844], "birefringence": 0.059, "reflectance_below_the_gap": 0.084, "electronic_polarisability_Å3_per_formula_unit": 25.0, "electronic_permittivity_tensor": [[3.23, 0, 0.06], [0, 3.4, 0], [0.06, 0, 3.29]], "born_charges_e": [{"site": "Na", "mean": 1.19, "tensor": [[1.07, 0.04, 0.01], [-0.07, 1.05, -0.04], [0, 0.02, 1.44]]}, {"site": "Mo1", "mean": 5.35, "tensor": [[5.14, 0.03, -0.3], [0.19, 5.57, 0.31], [-0.17, 0.34, 5.34]]}, {"site": "Mo2", "mean": 5.38, "tensor": [[5.25, 0.4, 0.49], [0.3, 5.53, -0.09], [0.36, -0.23, 5.37]]}, {"site": "P1", "mean": 4.56, "tensor": [[4.2, 0, 0.01], [0, 5.06, 0], [-1.17, 0, 4.41]]}, {"site": "P2", "mean": 4.58, "tensor": [[4.39, 0, -0.08], [0, 5.06, 0], [-1.41, 0, 4.29]]}, {"site": "P3", "mean": 4.59, "tensor": [[4.74, -0.33, 0.3], [-0.39, 4.77, -0.11], [0.51, 1.18, 4.25]]}, {"site": "P4", "mean": 4.63, "tensor": [[5.02, 0.33, -0.07], [0.02, 4.66, -0.16], [0.69, -1.26, 4.22]]}, {"site": "O1", "mean": -2.17, "tensor": [[-2.44, 0.89, -1.56], [0.83, -1.64, 0.86], [-1.28, 0.57, -2.42]]}, {"site": "O2", "mean": -2.01, "tensor": [[-2.22, -0.79, -1.28], [-0.6, -1.42, -0.66], [-1.16, -0.55, -2.39]]}, {"site": "O3", "mean": -2.12, "tensor": [[-1.03, -0.05, 0], [-0.06, -2.85, 1.66], [0.15, 1.49, -2.48]]}, {"site": "O4", "mean": -2.17, "tensor": [[-1.05, 0.03, 0.09], [-0.05, -2.91, -1.72], [0.13, -1.52, -2.53]]}, {"site": "O5", "mean": -2.06, "tensor": [[-2.49, 1.07, 0.54], [1.38, -2.06, -0.46], [0.99, -0.59, -1.64]]}, {"site": "O6", "mean": -2.14, "tensor": [[-2.6, -1.15, 0.7], [-1.41, -2.13, 0.57], [1.14, 0.65, -1.7]]}, {"site": "O7", "mean": -2.0, "tensor": [[-2.15, 0.61, 1.18], [0.76, -1.41, -0.77], [1.15, -0.72, -2.44]]}, {"site": "O8", "mean": -2.12, "tensor": [[-2.43, -0.82, 1.51], [-0.77, -1.5, 0.83], [1.21, 0.84, -2.44]]}, {"site": "O9", "mean": -2.29, "tensor": [[-1.2, 0.49, 0.1], [0.38, -3.91, -1.04], [0.12, -1.49, -1.77]]}, {"site": "O10", "mean": -2.23, "tensor": [[-1.18, -0.46, 0.11], [-0.3, -3.76, 0.98], [-0.02, 1.49, -1.74]]}, {"site": "O11", "mean": -2.1, "tensor": [[-3.18, -0.92, -0.76], [-0.83, -1.47, -0.28], [-1.14, -0.65, -1.64]]}, {"site": "O12", "mean": -2.3, "tensor": [[-3.53, 0.98, -1.0], [1.01, -1.58, 0.44], [-1.38, 0.65, -1.78]]}]}, "structure": {"cell": {"a": 15.146, "b": 8.654, "c": 8.919, "beta": 124.48}, "sites": [["Na", "4c", 0.2475, 0, 0.2507], ["Mo", "4c", 0.1058, 0.4968, 0.318], ["Mo", "4c", 0.1056, 0.9974, 0.8186], ["P", "2a", 0, 0.2067, 0], ["P", "2b", 0, 0.2889, 0.5], ["P", "4c", 0.1437, 0.8529, 0.4968], ["P", "4c", 0.1454, 0.64, 0.9983], ["O", "4c", 0.0416, 0.9127, 0.3217], ["O", "4c", 0.0475, 0.5766, 0.8246], ["O", "4c", 0.0614, 0.1894, 0.6719], ["O", "4c", 0.0631, 0.305, 0.174], ["O", "4c", 0.0834, 0.1078, 0.0003], ["O", "4c", 0.0828, 0.3891, 0.4982], ["O", "4c", 0.1459, 0.8828, 0.6662], ["O", "4c", 0.1481, 0.5986, 0.1674], ["O", "4c", 0.1523, 0.6756, 0.4867], ["O", "4c", 0.1523, 0.8171, 0.9948], ["O", "4c", 0.2372, 0.9266, 0.5029], ["O", "4c", 0.2436, 0.5718, 0.011]], "relaxed_in": "r²SCAN+U (U = 2.7 eV on Mo)", "starting_structure": "a measured one from the Crystallography Open Database"}, "ground_state": {"method": "r²SCAN+U", "program": "dft", "energy_above_hull_meV_per_atom": 0, "magnetic_order": "antiferromagnetic"}, "notes_on_the_results": {"notes": ["The remaining notes are on the crystal's structure and ground state.", "The crystal's relaxation began in space group R-3c with 36 atoms in the primitive cell, and didn't keep that symmetry."]}, "run_times": {"this_property": ["HSE06 single point (72 atoms, 4 k-points, spin-polarised): 47 min on 16 vCPUs (Intel Xeon).", "HSE06 DFPT permittivity and Born charges with their ground state (72 atoms, 4 k-points, further k-points of its own for the field's response, spin-polarised): 31 min on 32 vCPUs (Intel Xeon).", "Together these used 29 vCPU-hours."]}}